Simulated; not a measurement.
{"formula": "Co5RuAl6", "space_group": "Cmmm", "property": "magnetic ordering temperature, exchange couplings and magnons", "method": {"name": "r²SCAN linear response, with a classical Monte Carlo", "program": "The DFT code and UppASD 6.0.2"}, "notes": ["The spins are turned slightly, with all the electrons free to relax, and the energy is mapped on E = −Σ J e·e over pairs of unit vectors, so a positive J favours parallel spins.", "The response is on a k-mesh of 576 points, with 132 empty bands and a smearing of 0.1 eV.", "The Curie–Weiss temperature is much rougher than an ordering temperature, and can have the wrong sign where couplings compete.", "A coupling's neighbours are the number of such pairs that an atom of its first site has, on average.", "An element's sites are numbered as they come in the structure."], "caution": "Some of these results are doubtful; see the notes after them.", "structure": {"cell": {"a": 4.027, "b": 12.085, "c": 5.762}, "sites": [["Co", "2a", 0, 0, 0], ["Co", "4i", 0, 0.3324, 0], ["Co", "4j", 0, 0.331, 0.5], ["Ru", "2d", 0, 0, 0.5], ["Al", "4l", 0, 0.5, 0.2453], ["Al", "8n", 0, 0.1685, 0.249]], "relaxed_in": "r²SCAN", "starting_structure": "a calculated one from the Alexandria database"}, "values": {"neel_temperature_K": null, "mean_field_temperature_K": 118, "curie_weiss_temperature_K": -65, "model_keeps_the_order": true, "magnon_bandwidth_meV": 198, "fastest_magnon_speed_km_per_s": 53, "mean_spins_within_spheres_μB": {"Co2": 0.49, "Co3": 0.46}, "chief_couplings": [{"pair": "Co3–Co3", "distance_Å": 2.81, "neighbours": 2, "spins": "opposed", "J_meV": -6.02}, {"pair": "Co3–Co3", "distance_Å": 4.03, "neighbours": 2, "spins": "parallel", "J_meV": -1.35}, {"pair": "Co3–Co3", "distance_Å": 5.74, "neighbours": 2, "spins": "opposed", "J_meV": -3.43}, {"pair": "Co3–Co3", "distance_Å": 5.76, "neighbours": 2, "spins": "parallel", "J_meV": 3.28}, {"pair": "Co2–Co2", "distance_Å": 2.83, "neighbours": 2, "spins": "opposed", "J_meV": -1.23}, {"pair": "Co2–Co2", "distance_Å": 4.03, "neighbours": 2, "spins": "parallel", "J_meV": -1.99}, {"pair": "Co2–Co2", "distance_Å": 5.76, "neighbours": 2, "spins": "parallel", "J_meV": 4.37}, {"pair": "Co2–Co3", "distance_Å": 2.88, "neighbours": 2, "spins": "parallel", "J_meV": 1.04}, {"pair": "Co2–Co3", "distance_Å": 4.03, "neighbours": 4, "spins": "opposed", "J_meV": -3.05}]}, "ground_state": {"method": "r²SCAN", "program": "dft", "energy_above_hull_meV_per_atom": 0, "magnetic_order": "antiferromagnetic", "kind_of_order_is_decided_in_this_method": false}, "notes_on_the_results": {"notes": ["With all its spins parallel, the crystal lies 1.7 meV per spin above this order in r²SCAN, which is far less than in the model. So its spins don't follow the model, and none of these values can be relied on.", "In this calculation it is a metal.", "All of one atom's couplings add up to: Co2 +22.5, Co3 +35.8 meV. In such a sum each counts as positive where it favours this order. The model fades them out between 7 and 14 Å, and each sum is of the faded ones, though the chief couplings are given whole. In the model, parallel spins lie 23 meV per spin above this order, with the structure held.", "This order isn't quite stable in the model, but cooling it in UppASD finds nothing that is lower by a thousandth of its energy.", "In a classical Monte Carlo (UppASD) it orders at 80 K, against 118 K in mean field. In two directions or three the order has next to no stiffness against a slow twist, since its couplings are weak there, or cancel. The Monte Carlo's figure then rests on what little holds the order together, and on the shape of the sample that was simulated, so it isn't given as a value. Whether and where the real crystal orders would also depend on quantum fluctuations and on the anisotropy, which is left out.", "The magnons are from linear spin-wave theory without anisotropy. The long waves' speed in the slowest direction couldn't be settled. The higher magnons would be broadened by the electrons' spin flips. The model holds these small moments at a fixed size, so its magnons may be far off.", "The remaining notes are on the crystal's structure and ground state.", "The magnetic order is undecided, since the lowest states are too close to rank with confidence. DFT often gives a metal weak moments that the real one lacks, so this one's may not be real."]}, "run_times": {"this_property": ["r²SCAN single point (12 atoms, 120 k-points, spin-polarised, light settings): 15 s on 4 vCPUs (AMD EPYC).", "r²SCAN single point with exchange couplings (12 atoms, 576 k-points, spin-polarised): 24 min on 16 vCPUs (AMD EPYC).", "UppASD, classical Heisenberg Monte Carlo temperature scan with the model's ground state and spin waves (4 spins and 640 couplings per cell, supercells of some thousands of spins): 47 s on 16 vCPUs (Intel Xeon).", "Together these used 6.6 vCPU-hours."]}}